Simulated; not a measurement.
{"series": "Responses to fields and strains: Hf0.5Zr0.5O2 with 2n Sc on cation sites and n anion vacancies, in a cell of 32 formula units, as a (111) film at 0% strain", "what_changes": "the number n", "about": "These values are gathered from the members' own records, and the series may have further members that aren't given here. A pair of members is compared in the methods that have both. The methods disagree on it if two put it in opposite orders, each by more than any stated margin, and it's otherwise too close to tell if one is within that margin. Signs are counted likewise. A percentage is null where the mean size is within the margin. Agreement between methods doesn't show that they're right.", "quantities": [{"quantity": "the polar phase's static permittivity normal to the film", "methods_and_checks": ["DFT, for one domain at 0 K, from structures that the learned potential PET-MAD proposed. Each functional has its own relaxations. Against measurements, the static permittivity of stress-free cells in r²SCAN+rVV10 had errors of −31 to +145% (8 values) in HfO2 and its alloys and −11 to +27% (6 values) in ZrO2 and its alloys."], "members": [{"member": "n = 0 (Hf16Zr16O64)", "r²SCAN+rVV10": 23.0, "r²SCAN": 23.7, "PBEsol": 24.3, "LDA": 22.8}, {"member": "n = 1 (Hf15Zr15Sc2O63)", "r²SCAN+rVV10": 22.4, "r²SCAN": 23.0, "PBEsol": 23.7, "LDA": 22.4}, {"member": "n = 2 (Hf14Zr14Sc4O62)", "note": "In LDA the polar cell lies 30% of the way from the pure phase to the tetragonal phase, so its piezoelectric constants can be far from an undistorted one's.", "r²SCAN+rVV10": 27.7, "r²SCAN": 26.4, "PBEsol": 28.2, "LDA": 26.8}], "agreement": {"margin": 0.3, "all methods": {"on_each_member's_sign": {"agree": 3, "disagree": 0}, "on_each_pair's_order": {"agree": 3, "disagree": 0}}, "r²SCAN against r²SCAN+rVV10": {"on_each_member's_sign": {"agree": 3, "disagree": 0}, "on_each_pair's_order": {"agree": 3, "disagree": 0}, "mean_difference": 0.0, "mean_absolute_difference_as_percent_of_the_mean_size": 3.6, "mean_absolute_difference_in_changes_between_members_as_percent_of_their_mean_size": 37.7}, "PBEsol against r²SCAN+rVV10": {"on_each_member's_sign": {"agree": 3, "disagree": 0}, "on_each_pair's_order": {"agree": 3, "disagree": 0}, "mean_difference": 1.03, "mean_absolute_difference_as_percent_of_the_mean_size": 4.2, "mean_absolute_difference_in_changes_between_members_as_percent_of_their_mean_size": 15.1}, "LDA against r²SCAN+rVV10": {"on_each_member's_sign": {"agree": 3, "disagree": 0}, "on_each_pair's_order": {"agree": 3, "disagree": 0}, "mean_difference": -0.367, "mean_absolute_difference_as_percent_of_the_mean_size": 1.5, "mean_absolute_difference_in_changes_between_members_as_percent_of_their_mean_size": 17.0}}}, {"quantity": "the polar phase's e33, in C/m²", "methods_and_checks": ["DFT, for one domain at 0 K, from structures that the learned potential PET-MAD proposed. Each functional has its own relaxations. Signs are for an axis along the polarisation, as counted from the fluorite structure. This quantity wasn't checked against measurements in HfO2 or ZrO2."], "members": [{"member": "n = 0 (Hf16Zr16O64)", "r²SCAN+rVV10": -1.51, "r²SCAN": -1.37, "PBEsol": -1.44, "LDA": -1.61}, {"member": "n = 1 (Hf15Zr15Sc2O63)", "r²SCAN+rVV10": -1.24, "r²SCAN": -1.1, "PBEsol": -1.18, "LDA": -1.35}, {"member": "n = 2 (Hf14Zr14Sc4O62)", "note": "In LDA the polar cell lies 30% of the way from the pure phase to the tetragonal phase, so its piezoelectric constants can be far from an undistorted one's.", "r²SCAN": -0.37, "PBEsol": -0.31, "LDA": -0.04}]}, {"quantity": "the polar phase's d33 with its plane clamped, in pm/V", "methods_and_checks": ["DFT, for one domain at 0 K, from structures that the learned potential PET-MAD proposed. Each functional has its own relaxations. Signs are for an axis along the polarisation, as counted from the fluorite structure. This quantity wasn't checked against measurements in HfO2 or ZrO2."], "members": [{"member": "n = 0 (Hf16Zr16O64)", "r²SCAN+rVV10": -2.18, "r²SCAN": -2.38, "PBEsol": -2.06, "LDA": -1.77}, {"member": "n = 1 (Hf15Zr15Sc2O63)", "r²SCAN+rVV10": -1.53, "r²SCAN": -1.64, "PBEsol": -1.42, "LDA": -1.18}, {"member": "n = 2 (Hf14Zr14Sc4O62)", "note": "In LDA the polar cell lies 30% of the way from the pure phase to the tetragonal phase, so its piezoelectric constants can be far from an undistorted one's.", "r²SCAN": 0.76, "PBEsol": 1.37, "LDA": 1.85}]}, {"quantity": "the tetragonal phase's static permittivity normal to the film, with its fourfold axis at about 55° to the film's normal", "methods_and_checks": ["DFT, for one domain at 0 K, from structures that the learned potential PET-MAD proposed. Each functional has its own relaxations. Against measurements, the static permittivity of stress-free cells in r²SCAN+rVV10 had errors of −31 to +145% (8 values) in HfO2 and its alloys and −11 to +27% (6 values) in ZrO2 and its alloys."], "members": [{"member": "n = 0 (Hf16Zr16O64)", "r²SCAN+rVV10": 66.4, "r²SCAN": 85.7, "PBEsol": 68.5, "LDA": 48.3}, {"member": "n = 1 (Hf15Zr15Sc2O63)", "r²SCAN+rVV10": 51.5, "r²SCAN": 78.2, "PBEsol": 52.9, "LDA": 41.7}, {"member": "n = 2 (Hf14Zr14Sc4O62)", "r²SCAN+rVV10": 38.0, "r²SCAN": 46.2, "PBEsol": 38.8, "LDA": 36.6}], "agreement": {"margin": 0.5, "all methods": {"on_each_member's_sign": {"agree": 3, "disagree": 0}, "on_each_pair's_order": {"agree": 3, "disagree": 0}}, "r²SCAN against r²SCAN+rVV10": {"on_each_member's_sign": {"agree": 3, "disagree": 0}, "on_each_pair's_order": {"agree": 3, "disagree": 0}, "mean_difference": 18.1, "mean_absolute_difference_as_percent_of_the_mean_size": 34.8, "mean_absolute_difference_in_changes_between_members_as_percent_of_their_mean_size": 65.1}, "PBEsol against r²SCAN+rVV10": {"on_each_member's_sign": {"agree": 3, "disagree": 0}, "on_each_pair's_order": {"agree": 3, "disagree": 0}, "mean_difference": 1.43, "mean_absolute_difference_as_percent_of_the_mean_size": 2.8, "mean_absolute_difference_in_changes_between_members_as_percent_of_their_mean_size": 4.6}, "LDA against r²SCAN+rVV10": {"on_each_member's_sign": {"agree": 3, "disagree": 0}, "on_each_pair's_order": {"agree": 3, "disagree": 0}, "mean_difference": -9.77, "mean_absolute_difference_as_percent_of_the_mean_size": 18.8, "mean_absolute_difference_in_changes_between_members_as_percent_of_their_mean_size": 58.8}}}, {"quantity": "the monoclinic phase's static permittivity normal to the film, with its long axis (when stress-free) at about 55° to the film's normal, its twofold axis at about 55° to the film's normal and the normal within its acute angle", "methods_and_checks": ["DFT, for one domain at 0 K, from structures that the learned potential PET-MAD proposed. Each functional has its own relaxations. Against measurements, the static permittivity of stress-free cells in r²SCAN+rVV10 had errors of −31 to +145% (8 values) in HfO2 and its alloys and −11 to +27% (6 values) in ZrO2 and its alloys."], "members": [{"member": "n = 0 (Hf16Zr16O64)", "note": "In every method the monoclinic cell lies 27 to 32% of the way from the pure phase to the tetragonal phase, so its permittivity can be far from an undistorted one's.", "r²SCAN+rVV10": 21.6, "r²SCAN": 22.0, "PBEsol": 22.1, "LDA": 21.0}, {"member": "n = 1 (Hf15Zr15Sc2O63)", "note": "In every method the monoclinic cell lies 29 to 35% of the way from the pure phase to the tetragonal phase, so its permittivity can be far from an undistorted one's.", "r²SCAN+rVV10": 22.7, "r²SCAN": 23.1, "PBEsol": 23.1, "LDA": 22.2}], "agreement": {"margin": 0.2, "all methods": {"on_each_member's_sign": {"agree": 2, "disagree": 0}, "on_each_pair's_order": {"agree": 1, "disagree": 0}}, "r²SCAN against r²SCAN+rVV10": {"on_each_member's_sign": {"agree": 2, "disagree": 0}, "on_each_pair's_order": {"agree": 1, "disagree": 0}, "mean_difference": 0.4, "mean_absolute_difference_as_percent_of_the_mean_size": 1.8, "mean_absolute_difference_in_changes_between_members_as_percent_of_their_mean_size": 0.0}, "PBEsol against r²SCAN+rVV10": {"on_each_member's_sign": {"agree": 2, "disagree": 0}, "on_each_pair's_order": {"agree": 1, "disagree": 0}, "mean_difference": 0.45, "mean_absolute_difference_as_percent_of_the_mean_size": 2.0, "mean_absolute_difference_in_changes_between_members_as_percent_of_their_mean_size": 9.1}, "LDA against r²SCAN+rVV10": {"on_each_member's_sign": {"agree": 2, "disagree": 0}, "on_each_pair's_order": {"agree": 1, "disagree": 0}, "mean_difference": -0.55, "mean_absolute_difference_as_percent_of_the_mean_size": 2.5, "mean_absolute_difference_in_changes_between_members_as_percent_of_their_mean_size": 9.1}}}]}